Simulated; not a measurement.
{"formula": "Na2CuMnO4", "space_group": "P2/m", "property": "altermagnetism and spin splitting", "method": {"name": "r²SCAN+U (U = 3 eV on Cu and 1.7 eV on Mn)", "program": "dft", "known_error": "Its classing of a given order agreed with a second analysis for all 137 antiferromagnets in our tests, so it is as sure as the calculated order and structure."}, "notes": ["The remaining notes are on the crystal's structure and ground state.", "In our tests on oxides, the gap in r²SCAN with a U missed measured ones by 0.5 eV on average, and was about as often too wide as too narrow.", "r²SCAN+U can choose the wrong magnetic order, or give one to a crystal that really has none."], "structure": {"cell": {"a": 5.864, "b": 2.807, "c": 5.946, "beta": 116.46}, "sites": [["Na", "1a", 0, 0, 0], ["Na", "1f", 0, 0.5, 0.5], ["Cu", "1e", 0.5, 0.5, 0], ["Mn", "1g", 0.5, 0, 0.5], ["O", "2m", 0.3084, 0, 0.8009], ["O", "2n", 0.2731, 0.5, 0.3142]], "relaxed_in": "r²SCAN+U (U = 3 eV on Cu and 1.7 eV on Mn)", "starting_structure": "a calculated one from the Alexandria database"}, "values": {"is_altermagnet": false, "largest_spin_moment_within_a_sphere_μB": 3.27}, "ground_state": {"method": "r²SCAN+U", "program": "dft", "energy_above_hull_meV_per_atom": 76, "magnetic_order": "antiferromagnetic"}, "notes_on_the_results": {"notes": ["In the calculated order, spins are opposed in all of the Mn–Mn pairs at 2.81 Å. The real crystal's pattern can be another.", "It isn't an altermagnet, since a translation takes one spin's atoms to the other's, which makes the two spins' bands the same at every k-point. None of the orders that were searched is one."]}}